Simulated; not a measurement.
{"series": "Competing phases: rutile TiO₂ with 1 Ba for Ti in 16 formula units, made neutral, in the lowest arrangement found, stress-free", "what_changes": "what makes it neutral", "about": "These values are gathered from the members' own records, and the series may have further members that aren't given here. A pair of members is compared in the methods that have both. The methods disagree on it if two put it in opposite orders, each by more than any stated margin, and it's otherwise too close to tell if one is within that margin. Signs are counted likewise. A percentage is null where the mean size is within the margin. Agreement between methods doesn't show that they're right.", "quantities": [{"quantity": "the anatase phase's energy over the rutile one's, in meV per formula unit", "methods_and_checks": ["DFT in VASP at 0 K, in small ordered cells, from structures that the learned potential PET-MAD proposed. Each functional has its own relaxations, but for HSE06, which is on the r²SCAN+rVV10 structures. Of the checks against measurements that bear on such cells, r²SCAN+rVV10 passed none and missed 1, as the members' records say. A doped cell is one arrangement in one shape of cell, either of which can decide the sign of a change. Every method here puts undoped anatase, brookite and α-PbO₂-type TiO₂ below rutile, though all three are measured to lie above it."], "members": [{"member": "1 O vacancy", "note": "The rutile cell is partly rebuilt, since its framework has 12 bonds that the ideal phase lacks. The anatase cell is partly rebuilt, since its framework has 6 bonds that the ideal phase lacks.", "r²SCAN+rVV10": -1.8, "PBEsol": -50.5, "LDA": -28.3, "HSE06": -82.8}, {"member": "2 F for O", "note": "The rutile cell is partly rebuilt, since its framework has 2 bonds that the ideal phase lacks. ", "r²SCAN+rVV10": -111.5, "PBEsol": -161.8, "LDA": -135.5, "HSE06": -209.2}, {"member": "2 Ta for Ti", "note": "As the cell repeats, its added Ta and Ba atoms form endless rows of sites under 4.7 Å apart. The rutile cell is partly rebuilt, since its framework has 1 bond that the ideal phase lacks. ", "r²SCAN+rVV10": -53.1, "PBEsol": -103.3, "LDA": -73.5, "HSE06": -148.6}, {"member": "2 interstitial H", "note": "The rutile cell ends in another form in PBEsol than in r²SCAN+rVV10 and the LDA, so their values are for different structures, in which some distances differ by about 1.3 Å or more, even at one volume. The rutile cell is partly rebuilt, since in r²SCAN+rVV10 and the LDA its framework has 2 bonds that the ideal phase lacks. The rutile cell is partly rebuilt, since in PBEsol its framework has 1 bond that the ideal phase lacks. HSE06's energy for the rutile cell isn't for the form that r²SCAN+rVV10 kept, but for another of that functional's relaxed forms, which HSE06 puts 6 meV per formula unit lower.", "r²SCAN+rVV10": -62.8, "PBEsol": -105.5, "LDA": -80.7, "HSE06": -142.5}], "agreement": {"margin": 1.5, "all methods": {"on_each_member's_sign": {"agree": 4, "disagree": 0}, "on_each_pair's_order": {"agree": 5, "disagree": 1}}, "PBEsol against r²SCAN+rVV10": {"on_each_member's_sign": {"agree": 4, "disagree": 0}, "on_each_pair's_order": {"agree": 6, "disagree": 0}, "mean_difference": -48.0, "mean_absolute_difference_as_percent_of_the_mean_size": 83.7, "mean_absolute_difference_in_changes_between_members_as_percent_of_their_mean_size": 7.2}, "LDA against r²SCAN+rVV10": {"on_each_member's_sign": {"agree": 4, "disagree": 0}, "on_each_pair's_order": {"agree": 6, "disagree": 0}, "mean_difference": -22.2, "mean_absolute_difference_as_percent_of_the_mean_size": 38.7, "mean_absolute_difference_in_changes_between_members_as_percent_of_their_mean_size": 8.7}, "HSE06 against r²SCAN+rVV10": {"on_each_member's_sign": {"agree": 4, "disagree": 0}, "on_each_pair's_order": {"agree": 5, "disagree": 1}, "mean_difference": -88.5, "mean_absolute_difference_as_percent_of_the_mean_size": 154.4, "mean_absolute_difference_in_changes_between_members_as_percent_of_their_mean_size": 20.2}}}, {"quantity": "the α-PbO₂-type phase's energy over the rutile one's, in meV per formula unit", "methods_and_checks": ["DFT in VASP at 0 K, in small ordered cells, from structures that the learned potential PET-MAD proposed. Each functional has its own relaxations, but for HSE06, which is on the r²SCAN+rVV10 structures. Of the checks against measurements that bear on such cells, r²SCAN+rVV10 passed none and missed 1, as the members' records say. A doped cell is one arrangement in one shape of cell, either of which can decide the sign of a change. Every method here puts undoped anatase, brookite and α-PbO₂-type TiO₂ below rutile, though all three are measured to lie above it."], "members": [{"member": "1 O vacancy", "note": "The rutile cell is partly rebuilt, since its framework has 12 bonds that the ideal phase lacks. The α-PbO₂-type cell is partly rebuilt, since its framework has 9 bonds that the ideal phase lacks.", "r²SCAN+rVV10": -48.6, "PBEsol": -37.5, "LDA": -47.3, "HSE06": -35.1}, {"member": "2 F for O", "note": "The rutile cell is partly rebuilt, since its framework has 2 bonds that the ideal phase lacks. The α-PbO₂-type cell may be better seen as another phase, since in r²SCAN+rVV10 1 of its Ti's octahedra has twisted into a trigonal prism. The α-PbO₂-type cell is partly rebuilt, since its framework has 6 bonds that the ideal phase lacks.", "r²SCAN+rVV10": -61.3, "PBEsol": -62.8, "LDA": -63.1, "HSE06": -62.8}, {"member": "2 Ta for Ti", "note": "As the cell repeats, its added Ta and Ba atoms form endless rows of sites under 4.7 Å apart. The rutile cell is partly rebuilt, since its framework has 1 bond that the ideal phase lacks. The α-PbO₂-type cell is partly rebuilt, since its framework has 4 bonds that the ideal phase lacks.", "r²SCAN+rVV10": -93.6, "PBEsol": -79.6, "LDA": -106.6, "HSE06": -63.9}], "agreement": {"margin": 1.5, "all methods": {"on_each_member's_sign": {"agree": 3, "disagree": 0}, "on_each_pair's_order": {"agree": 2, "disagree": 0, "too_close_to_tell": 1}}, "PBEsol against r²SCAN+rVV10": {"on_each_member's_sign": {"agree": 3, "disagree": 0}, "on_each_pair's_order": {"agree": 3, "disagree": 0}, "mean_difference": 7.87, "mean_absolute_difference_as_percent_of_the_mean_size": 13.1, "mean_absolute_difference_in_changes_between_members_as_percent_of_their_mean_size": 34.4}, "LDA against r²SCAN+rVV10": {"on_each_member's_sign": {"agree": 3, "disagree": 0}, "on_each_pair's_order": {"agree": 3, "disagree": 0}, "mean_difference": -4.5, "mean_absolute_difference_as_percent_of_the_mean_size": 7.9, "mean_absolute_difference_in_changes_between_members_as_percent_of_their_mean_size": 31.8}, "HSE06 against r²SCAN+rVV10": {"on_each_member's_sign": {"agree": 3, "disagree": 0}, "on_each_pair's_order": {"agree": 2, "disagree": 0, "too_close_to_tell": 1}, "mean_difference": 13.9, "mean_absolute_difference_as_percent_of_the_mean_size": 22.0, "mean_absolute_difference_in_changes_between_members_as_percent_of_their_mean_size": 69.3}}}]}